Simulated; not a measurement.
{"property": "capture of carriers at a defect's level", "host": "wurtzite AlN", "formula": "AlN", "space_group": "P6_3mc", "defect": "Sb on a site of N", "symbol": "Sb_N", "level": "(0/-1)", "series": ["Capture at the levels of Sb_N in wurtzite AlN", "Capture at the (0/-1) level of Sb_N in wurtzite AlN, alone and with a neighbouring defect", "Capture at the (0/-1) level of defects on a site of N in wurtzite AlN", "Capture at the (0/-1) level of Sb on an anion's site, in several hosts"], "method": "Every value is calculated by DFT, and not measured, in our plane-wave PAW DFT code. Each is under its method's name: the screened hybrid HSE06; DD-r²SCAN, which is r²SCAN with a share of 1/ε∞ = 0.236 of unscreened exact exchange; the middle-range hybrid HISS; or plain r²SCAN, whose gap is too narrow. The cell has 160 sites, on r²SCAN's lattice, with one mean-value k-point and smooth cutoffs centred on 480 eV (HSE06 and HISS) and 510 eV (DD-r²SCAN and r²SCAN). Each charge's start came from a search of many sites, shapes and spins in r²SCAN and HSE06. HSE06 relaxed those starts. To find two states that a downhill path joins, one charge's structure is then given the other charge and relaxed. Each method relaxed both states at those spins, and followed each along the line through the minima, with closed shells kept unpolarised. Lower electronic states were searched for at both minima's structures, and not at the other points. The points take a looser SCF tolerance than the default, which moved a test's energy by under 0.2 meV. Where the carrier leaves its orbital on the defect, the difference of the two curves is extended as a straight line. Levels have Kumagai and Oba's correction (Phys. Rev. B 89, 195205), and count from that method's own band edges. The ions beyond the cell are added, as a second vibration that a point charge displaces, to the relaxation energies, Huang–Rhys factors, light, barriers and cross-sections. Cross-sections follow Alkauskas, Yan and Van de Walle (Phys. Rev. B 90, 075202), on each method's anharmonic curves. All take HSE06's electron–phonon coupling with the bands within 26 meV of the edge, uncorrected for the cell's charge, and a point charge's Sommerfeld factor at HSE06's harmonic mean mass. That analysis is by our own code. There is no spin–orbit coupling, dispersion term, vibrational entropy or narrowing of the gap by vibrations.", "lab_check": {"result": "This kind missed most of the marks that were set before it was compared with measurements. Only its levels passed. The figures are HSE06's, mostly for Si, Ge and GaN, and no gate oxide or silicon nitride was checked.", "levels": "Passed in HSE06 and DD-r²SCAN, and missed in the other two. 55 of 57 were found, and missed by 0.13 eV on average (10% of the gap), and by up to 0.67. DD-r²SCAN's missed by 0.13, HISS's by 0.18 and r²SCAN's by 0.28. Differences within a host missed by 0.14 eV, which is 90% of their mean size, though those over 0.2 eV had the right sign in 93% of pairs. The only three in oxides (Ga₂O₃ and ZnO) were all about 0.4 eV too shallow (34 to 71% of their depth). HSE06's gaps of GaN and AlN are 8% too narrow, and the other hybrids' 5 to 16% too wide. Oxides' gaps may be further off.", "relaxation_energies": "Missed. 20 were too large by 0.17 eV on average (53% of the measured mean), as an offset and not a factor, and the other hybrids' were larger still. In GaN about 0.07 eV of that comes from how the measured ones are defined. Changes within a host were good to 28%, and those over 0.1 eV had the right sign in 96% of pairs. Ten phonon energies were 37% too low, largely as they leave out the ions beyond the cell.", "light": "Missed. All 16 energies were too low, by 0.45 eV on average (17%; DD-r²SCAN's missed by 12% and HISS's by 11%) and by up to 1.3 in ZnO, though changes over 0.2 eV within a host all had the right sign. Ten widths in GaN were within 11% on average, but their order was unreliable.", "cross_sections": "Missed badly. 30 of 44 got a value. The 16 that release under three times their relaxation energy were off by a median factor of 10, and by up to 10⁵. The other 14 were off by a median factor of about 6,000, and by up to 10¹⁰ or more, nearly all too low, as were all 7 at attractive centres.", "barriers": "Missed. The cross-sections' own had a value for only 11, which missed by 0.02 eV on average, or as much as their size. Of the 16 classical barriers on the curves, 8 were under 0.1 eV, and the rest were 0.12 to 2.3 eV. So a high barrier or a small cross-section here doesn't show that the real capture is slow."}, "known_error": "A random sample, of 69 levels of 25 defects, was repeated in HSE06 in a cell about twice as large, at one k-point. In gaps over 2 eV the levels moved by 0.3% of the gap on average, the relaxation energies by 1.5% of their mean and the barriers by 5% of theirs. In narrower gaps those were 1.3%, 7% and 27%, the last mostly in a few cases. Cross-sections typically moved under twofold, but at worst by over 10⁵ (in Ge). By the later, fuller set of those repeats, about one in nine distances between the minima, and one in seven Huang–Rhys factors, moved by 10% or more. Searching 26 crossings in all coordinates changed their barriers by about 20% of their mean, and lowered 5 by over 0.1 eV. In a small cell, VASP's HSE06 repeated 172 sums of the two relaxation energies to 0.3% of their mean in the wider gaps, and to 0.5% in the narrower. In one more it ended in another electronic state, and was 55% higher. A barrier that rests on an extended curve is rough. Searching 47 defects again, with three times the random moves, found a state that was over 0.1 eV lower at 5 of their 154 stable charges (3%), all in oxides.", "definitions": "Q is the mass-weighted distance along the straight line from the higher charge's minimum (x = 0) to the lower's (x = 1). A charge's relaxation energy is its energy at the other's structure above its own minimum. Its phonon energy is from the cell's curvature along Q about that minimum, and its Huang–Rhys factor counts the phonons in its relaxation. A barrier on the curves is the least classical energy at which the two states meet, with the carrier at its band's edge. Tunnelling or a crossing off the line can make a real activation energy far lower, and a repulsive centre's field adds to it. Marcus's is (released − λ)²/4λ, for the mean relaxation energy λ, where the two are within twofold. A capture is inverted if it releases more than the final charge's relaxation energy. Light's energies are vertical ones, between the level and that band's edge. They're given where they lie in the gap and both charges keep the carrier on the defect, and don't show that it glows. A width is at half height, for a Gaussian. It takes one vibration along the line for all those in the cell, and so is narrower than they would give wherever soft and stiff ones both take part. A cross-section is for direct capture by many phonons alone, into one final structure, and is the coefficient over √(3kT/m), with the density-of-states mass. It leaves out capture through excited or hydrogen-like states, other vibrations, Auger capture and light, so a real one can be far larger. The carrier is taken to be in its band, though many oxides trap holes by themselves. A host's atom between the sites, with an empty site beside it, has sometimes just swung aside by about 1 Å, with its bonds whole. A small v is a vacancy.", "notes_with_values_in_HSE06_unless_they_name_another_method": ["Some of these results are doubtful; see the notes after them."], "band_gap_eV": {"HSE06": 5.59, "DD-r²SCAN": 6.65, "HISS": 6.62, "r²SCAN": 4.91}, "level_above_valence_band_eV": {"HSE06": 5.55, "DD-r²SCAN": 6.06, "HISS": 6.14, "r²SCAN": 4.91}, "distance_between_the_minima_u½Å": {"HSE06": 2.33, "DD-r²SCAN": 2.31, "HISS": 2.3, "r²SCAN": 2.32}, "longest_move_of_an_atom_Å": {"HSE06": 0.19, "DD-r²SCAN": 0.19, "HISS": 0.19, "r²SCAN": 0.19}, "part_of_each_relaxation_energy_from_ions_beyond_the_cell_eV": 0.2, "states": [{"charge": 0, "net_spin_μB": 0, "structure_in_HSE06": "One Sb lies on a 4-fold site of N, with 4 Al at 2.36 to 2.40 Å.", "relaxation_energy_eV": {"HSE06": 1.3, "DD-r²SCAN": 1.41, "HISS": 1.43, "r²SCAN": 1.3}, "phonon_energy_meV": {"HSE06": 41, "DD-r²SCAN": 43, "HISS": 44, "r²SCAN": 41}, "Huang_Rhys_factor": {"HSE06": 29.0, "DD-r²SCAN": 30.0, "HISS": 30.0, "r²SCAN": 29.0}}, {"charge": -1, "net_spin_μB": 1, "structure_in_HSE06": "One Sb lies on a 4-fold site of N, with 5 Al at 2.36 to 3.06 Å. Of the host's other atoms, these have drawn together: Al–Al from 3.11 to 2.60 Å.", "relaxation_is_a_rough_one_from_an_extended_curve_in": "HSE06, DD-r²SCAN, HISS and r²SCAN", "relaxation_energy_eV": {"HSE06": 1.19, "DD-r²SCAN": 1.26, "HISS": 1.29, "r²SCAN": 1.17}, "phonon_energy_meV": {"HSE06": 42, "DD-r²SCAN": 45, "HISS": 46, "r²SCAN": 42}, "Huang_Rhys_factor": {"HSE06": 25.0, "DD-r²SCAN": 25.0, "HISS": 25.0, "r²SCAN": 25.0}}], "electron_capture": {"reaction": "Sb_N(0) + e⁻ → Sb_N(-1)", "centre": "neutral", "energy_released_eV": {"HSE06": 0.04, "DD-r²SCAN": 0.59, "HISS": 0.47, "r²SCAN": -0.01}, "barrier_rests_on_an_extended_curve_in": "HSE06", "Marcus's_barrier_eV": {"HSE06": 0.29, "DD-r²SCAN": 0.1, "HISS": 0.14, "r²SCAN": 0.31}, "absorbed_light_that_frees_the_carrier_eV": {"HSE06": 1.34, "DD-r²SCAN": 2.0, "HISS": 1.91, "r²SCAN": 1.29}, "direct_multiphonon_cross_section_at_300_K_cm²": {"HSE06": 2.7e-18, "DD-r²SCAN": 5.3e-15, "HISS": 9.4e-16, "r²SCAN": 1.1e-18}, "its_range_among_the_hybrids_in_decades": 3.3, "in_HSE06": {"coupling_eV_per_u½Å": 0.19, "coupling_taken_at": "Sb_N(-1)", "Sommerfeld_factor_at_300_K": 1.0, "coefficient_at_300_K_cm³_per_s": 5.8e-11, "cross_section_cm²": {"150 K": 7.3e-21, "450 K": 3.8e-17}, "its_activation_energy_near_300_K_eV": 0.19}}, "hole_capture": {"reaction": "Sb_N(-1) + h⁺ → Sb_N(0)", "centre": "attractive", "energy_released_eV": {"HSE06": 5.55, "DD-r²SCAN": 6.06, "HISS": 6.14, "r²SCAN": 4.91}, "barrier_rests_on_an_extended_curve_in": "HSE06 and r²SCAN", "barrier_on_the_curves_eV": {"HSE06": "over 2.5", "DD-r²SCAN": "over 2.5", "HISS": "over 2.5", "r²SCAN": "over 2.5"}, "Marcus's_barrier_eV": {"HSE06": "over 2.5", "DD-r²SCAN": "over 2.5", "HISS": "over 2.5", "r²SCAN": "over 2.5"}, "emitted_light_eV": {"HSE06": 4.25, "DD-r²SCAN": 4.65, "HISS": 4.71, "r²SCAN": 3.61}, "its_width_at_0_K_eV": {"HSE06": 0.61, "DD-r²SCAN": 0.64, "HISS": 0.65, "r²SCAN": 0.61}, "doubts_on_the_cross_section": "In HSE06 the capture releases over three times its relaxation energy, where one vibration gives far too little, and other routes usually take over. An attractive centre often captures much faster through its hydrogen-like states.", "direct_multiphonon_cross_section_at_300_K_cm²": {"HSE06": "under 1e-24", "DD-r²SCAN": "under 1e-24", "HISS": "under 1e-24", "r²SCAN": "under 1e-24"}, "in_HSE06": {"coupling_eV_per_u½Å": 0.016, "coupling_taken_at": "Sb_N(-1)", "Sommerfeld_factor_at_300_K": 16.0}}, "agreement_between_methods": {"the_level_lies": {"in the gap's upper half": "HSE06, DD-r²SCAN and HISS", "outside the gap": "r²SCAN"}, "the_lower_barrier_on_the_curves_is": {"the electron's": "HSE06, DD-r²SCAN, HISS and r²SCAN"}, "the_electron's_capture_is": {"not inverted": "HSE06, DD-r²SCAN, HISS and r²SCAN"}, "the_hole's_capture_is": {"inverted": "HSE06, DD-r²SCAN, HISS and r²SCAN"}, "range_of_λ_among_the_hybrids_as_percent_of_its_mean": 9}, "atoms_in_HSE06": {"orbital_that_takes_the_carrier": "By Löwdin's projections at x = 0.5 and one k-point, which can make like atoms differ, it has 27% on Al2 (mostly p), 8% on Al6 (mostly p), 8% on Al7 (mostly p), 6% on N1 (mostly p) and 6% on N2 (mostly p), and 12% on the half of the atoms that is furthest from the defect.", "bonds_and_near_distances_that_change_most_Å_from_0_to_-1": ["Al6–Al2 2.848 → 2.601", "Al7–Al2 2.865 → 2.620", "Al5–Sb1 3.127 → 3.055", "Al6–N5 1.848 → 1.910", "Al7–N6 1.860 → 1.921", "Al2–N3 1.874 → 1.928"], "columns": "atom | place at x = 0, in Å from the defect's middle | move to x = 1, in Å | moments at x = 0 and 1, in μB | Bader charges likewise", "nearest_atoms": ["Sb1 | 0.00 0.00 0.00 | -0.10 0.06 0.07 | 0.00 0.00 | -2.14 -2.14", "Al1 | 1.89 1.11 0.87 | -0.01 -0.01 -0.01 | 0.00 0.00 | 2.41 2.41", "Al2 | -1.89 1.11 0.88 | -0.16 0.09 0.05 | 0.00 0.24 | 2.41 1.90", "Al3 | 0.00 -2.19 0.87 | 0.00 0.03 -0.02 | 0.00 0.00 | 2.41 2.41", "Al4 | 0.00 0.01 -2.40 | 0.00 0.00 0.08 | 0.00 0.00 | 2.44 2.43", "Al5 | 0.00 0.01 3.13 | 0.01 0.00 0.00 | 0.00 0.01 | 2.48 2.48", "N1 | -3.22 0.03 0.12 | -0.01 -0.08 -0.06 | 0.00 0.07 | -2.49 -2.54", "N2 | -1.63 2.80 0.13 | 0.06 0.05 -0.06 | 0.00 0.06 | -2.49 -2.53", "N3 | -1.63 0.95 2.73 | 0.03 -0.01 0.05 | 0.00 0.04 | -2.50 -2.51", "Al6 | -4.73 0.92 0.72 | 0.09 0.05 0.03 | 0.00 0.12 | 2.48 2.46", "Al7 | -3.16 3.67 0.72 | 0.00 -0.11 0.03 | 0.00 0.11 | 2.48 2.46", "N4 | -4.67 2.71 0.12 | -0.06 0.04 -0.06 | 0.00 0.06 | -2.48 -2.51", "N5 | -6.21 0.00 0.11 | 0.03 0.03 0.02 | 0.00 0.00 | -2.49 -2.49", "N6 | -3.13 5.43 0.11 | 0.00 -0.04 0.02 | 0.00 0.00 | -2.49 -2.48"]}, "curves_in_HSE06": {"columns": "x | Q in u½Å | the cell's energy in eV above its own minimum, of Sb_N(0) | of Sb_N(-1). Brackets mark a point that the curve leaves out, as one charge's electrons are changing their state there or before it, and a dash one that wasn't obtained.", "points": ["-1.58 | -3.68 | 2.596 | (3.239)", "-1.15 | -2.68 | 1.396 | (2.072)", "-0.75 | -1.74 | 0.596 | (1.298)", "-0.36 | -0.84 | 0.138 | (0.854)", "0.00 | 0.00 | 0.000 | (0.675)", "0.25 | 0.58 | 0.068 | (0.501)", "0.50 | 1.17 | 0.274 | 0.255", "0.75 | 1.75 | 0.618 | 0.069", "1.00 | 2.33 | 1.102 | 0.000", "1.36 | 3.18 | 2.046 | 0.160", "1.70 | 3.96 | 3.155 | 0.612", "2.04 | 4.77 | 4.493 | 1.408", "2.40 | 5.60 | (6.046) | 2.604"]}, "host_crystal": {"primitive_cell_Å": ["3.1071 0.0000 0.0000", "-1.5536 2.6908 0.0000", "0.0000 0.0000 4.9789"], "supercell_matrix": [[-4, 0, 0], [1, -2, 2], [2, 5, 0]], "nearest_image_Å": 12.4, "means_over_directions_in_r²SCAN": {"optical_permittivity": 4.24, "static_permittivity": 8.23, "mean_longitudinal_optical_phonon_meV": 113}, "masses_of_one_band_and_valley_in_HSE06": {"electron": {"density_of_states": 0.3, "harmonic_mean": 0.3}, "hole": {"density_of_states": 1.6, "harmonic_mean": 0.64}}}, "notes_on_the_results": {"notes_with_values_in_HSE06_unless_they_name_another_method": ["In r²SCAN the level lies outside the gap, so one of the two charges would give up its carrier to a band."]}, "run_times": ["HSE06 relaxation and search for lower electronic states in our DFT code, 3 runs (160 atoms): 16 to 19 s each on one H100.", "HSE06 in our DFT code: both charges' relaxations, the points of both curves, and the searches for lower electronic states (160 atoms): 108 s on one H100.", "HSE06 relaxation of the perfect supercell, and band edges in the primitive cell, in our DFT code (160 atoms): 16 s on one H200.", "HSE06 electron–phonon couplings with the band edges in our DFT code (160 atoms): 90 s on one H100.", "DD-r²SCAN in our DFT code: both charges' relaxations, the points of both curves, and the searches for lower electronic states (160 atoms): 142 s on one H100.", "DD-r²SCAN relaxation of the perfect supercell, and band edges in the primitive cell, in our DFT code (160 atoms): 17 s on one H200.", "HISS in our DFT code: both charges' relaxations, the points of both curves, and the searches for lower electronic states (160 atoms): 145 s on one H100.", "HISS relaxation of the perfect supercell, and band edges in the primitive cell, in our DFT code (160 atoms): 34 s on one H200.", "r²SCAN in our DFT code: both charges' relaxations, the points of both curves, and the searches for lower electronic states (160 atoms): 499 s on 32 vCPUs (AMD EPYC 9755).", "r²SCAN relaxation of the perfect supercell, and band edges in the primitive cell, in our DFT code (160 atoms): 12 s on one H200."]}